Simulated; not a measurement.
{"formula": "La3FeGa3Ge2", "space_group": "P-62m", "property": "altermagnetism and spin splitting", "method": {"name": "r²SCAN", "program": "dft", "known_error": "Its classing of a given order agreed with a second analysis for all 137 antiferromagnets in our tests, so it is as sure as the calculated order and structure."}, "notes": ["The remaining notes are on the crystal's structure and ground state.", "r²SCAN puts the magnetic metals Cr, Fe and Co too low in energy beside many of their compounds, so one that has been made can seem unstable, most of all where that element is among its competing phases.", "r²SCAN can give a metal moments that are too large, or that the real one lacks, and can choose the wrong order."], "caution": "The crystal's structure or ground state is in some doubt; see the notes after the results.", "structure": {"cell": {"a": 7.326, "c": 4.343}, "sites": [["La", "3f", 0.4015, 0, 0], ["Fe", "1a", 0, 0, 0], ["Ga", "3g", 0.7808, 0, 0.5], ["Ge", "2d", "1/3", "2/3", 0.5]], "relaxed_in": "r²SCAN", "starting_structure": "a calculated one from the Alexandria database"}, "values": {"is_altermagnet": false, "largest_spin_moment_within_a_sphere_μB": 2.49}, "ground_state": {"method": "r²SCAN", "program": "dft", "energy_above_hull_meV_per_atom": 141, "magnetic_order": "antiferromagnetic"}, "notes_on_the_results": {"notes": ["In the calculated order, spins are opposed in all of the Fe–Fe pairs at 4.34 Å. The real crystal's pattern can be another.", "It isn't an altermagnet, since a translation takes one spin's atoms to the other's, which makes the two spins' bands the same at every k-point. None of the orders that were searched is one.", "The remaining notes are on the crystal's structure and ground state.", "In its magnetic order, a distortion shifts atoms by up to 0.07 Å, which is averaged out in the structure that is given."]}}